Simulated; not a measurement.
{"formula": "FePS", "space_group": "Pmn2_1", "property": "magnetic ground state among collinear orders", "method": {"name": "r²SCAN", "program": "dft", "known_error": "On metals of V to Ni other than oxides and halides in our tests, it told rightly whether a magnet has a net moment or is an antiferromagnet in 82 of 96, made strong magnets' net moments 14% too large on average, and gave moments to 13 of 22 that have no magnetic order. Its competing phases and elements may have used any of our builds. Put on one zero, their energies agreed within 0.13 meV per atom in nine of ten, but about one magnetic run in fifty ended in another state."}, "notes": ["The moments are spins alone, and a site's is that within a sphere whose radius is about 0.4 of its atom's shortest bond.", "Plain r²SCAN's moments in the antiferromagnetic metals that we tested were about right where the measured ones are large, but 1 to 2 μB too high where those are about 2 μB or less. Plain r²SCAN also gives moments, small or large, to many metals that have no magnetic order."], "caution": "Some of these results are doubtful; see the notes after them.", "values": {"magnetic_order": "antiferromagnetic", "kind_of_order_is_decided_in_this_method": true, "net_moment_μB_per_formula_unit": 0.0, "site_moments_μB": {"Fe": [0.97, -0.97], "S": [0.04, -0.04]}, "list_of_orders": [{"order": "the ground state's order (spins opposed in none of the Fe–Fe pairs at 3.14 Å, half at 3.94 Å, none at 4.64 Å and all at 5.54 Å)", "energy_meV_per_magnetic_atom": -13.8}, {"order": "spins opposed in none of the Fe–Fe pairs at 3.14 Å, all at 3.94 Å, none at 4.64 Å and none at 5.54 Å", "energy_meV_per_magnetic_atom": -8.1}, {"order": "spins opposed in none of the Fe–Fe pairs at 3.14 Å, half at 3.94 Å, all at 4.64 Å and none at 5.54 Å", "energy_meV_per_magnetic_atom": -1.0}, {"order": "spins opposed in none of the Fe–Fe pairs at 3.14 Å, half at 3.94 Å, all at 4.64 Å and all at 5.54 Å", "energy_meV_per_magnetic_atom": -0.4}, {"order": "parallel spins", "energy_meV_per_magnetic_atom": 0}, {"order": "spins opposed in all of the Fe–Fe pairs at 3.14 Å, half at 3.94 Å, none at 4.64 Å and all at 5.54 Å", "energy_meV_per_magnetic_atom": 95}]}, "structure": {"cell": {"a": 3.138, "b": 5.537, "c": 4.639}, "sites": [["Fe", "2a", 0, 0.2495, 0], ["P", "2a", 0, 0.6191, 0.1867], ["S", "2a", 0, 0.8722, 0.8239]], "relaxed_in": "r²SCAN", "starting_structure": "a calculated one from the Open Quantum Materials Database"}, "ground_state": {"method": "r²SCAN", "program": "dft", "energy_above_hull_meV_per_atom": 20}, "notes_on_the_results": {"notes": ["By their coarse meshes of k-points, the list's energies can be several meV off.", "The crystal lies 20 meV per atom above another structure of this formula, one from our own calculations in space group P2_1/c.", "Spins are parallel out to 3.14 Å, and opposed in half of the Fe–Fe pairs at 3.94 Å and in none at 4.64 Å. The spins form (010) layers 2.8 Å apart, two up and two down.", "This is the lowest state found from 18 collinear starts. The list's distances and energies, per Fe, are from rougher runs with fewer k-points, on the structure relaxed from parallel spins. With the full k-points, and relaxed only where that promised a gain, this state lies 12.7 meV per Fe below parallel spins. Relaxing this order promised next to no gain, so its structure is the one to which the parallel start relaxed. The list leaves out further states, from −4.5 up."]}}